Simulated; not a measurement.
{"formula": "YMnIrGe2", "space_group": "I-4m2", "property": "magnetic moments under pressure", "method": {"name": "r²SCAN, from cells of slightly less and more volume with the shape and atoms relaxed, at 0 K", "program": "dft", "known_error": "In our tests of r²SCAN on three strongly magnetic metals, the net moment's fall with pressure was within 12% of the measured one in two of them, but three times too small in YFe₂, and in 29 crystals whose d ln m/d ln V was 1 or more, another meta-GGA found no magnetic order in half, and typically differed by a factor of two in the rest."}, "notes": ["The values leave out spin–orbit coupling.", "The remaining notes are on the crystal's structure and ground state.", "r²SCAN can give a metal moments that are too large, or that the real one lacks, and can choose the wrong order."], "caution": "The crystal's structure or ground state is in some doubt; see the notes after the results.", "structure": {"cell": {"a": 4.023, "c": 10.803}, "sites": [["Y", "2a", 0, 0, 0], ["Mn", "2c", 0, 0.5, 0.25], ["Ir", "2d", 0, 0.5, 0.75], ["Ge", "4e", 0, 0, 0.3855]], "relaxed_in": "r²SCAN", "starting_structure": "a calculated one from the Alexandria database"}, "values": {"log_moment_slope_with_log_volume": 0.66, "hydrostatic_bulk_modulus_GPa": 131}, "ground_state": {"method": "r²SCAN", "program": "dft", "energy_above_hull_meV_per_atom": 0, "magnetic_order": "antiferromagnetic"}, "notes_on_the_results": {"notes": ["With 2% less and more volume (steps of 0.02 in ln V), and the shape and atoms relaxed, in the same magnetic order, the pressure changes by +2.74 and −2.49 GPa, which is a bulk modulus of 131 GPa. Each 1% of volume changes a by 0.35% and c by 0.30%.", "The integral of the spin density's size, which is 0.85 μB per atom, changes by −1.34% when squeezed and by +1.29% when stretched, so d ln m/d ln V is 0.66.", "The remaining notes are on the crystal's structure and ground state.", "In its magnetic order, a distortion shifts atoms by up to 0.01 Å, which is averaged out in the structure that is given."]}, "run_times": {"this_property": ["r²SCAN relaxation in a fixed cell, 7 runs (10 atoms, 540 k-points, spin-polarised): from 29 s (2 steps) to 2.0 min (4 steps) on 16 vCPUs, summing to 6.2 min."]}}